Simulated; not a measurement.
{"formula": "La3AgSnS7", "space_group": "P6_3", "property": "infrared spectrum", "method": {"name": "r²SCAN, from the harmonic vibrations at Γ and the Born charges", "program": "dft", "known_error": "In our tests of r²SCAN on 200 measured infrared and Raman lines of 41 crystals, half of the frequencies were within 1.6% and nine in ten within 7%, soft ones worst, but no intensity was compared with a measurement."}, "notes": ["By symmetry, the optical modes are 12E2, seen in Raman spectra alone; 11A + 11E1, seen in both Raman and infrared spectra; and 12B, seen in neither.", "Only a few kinds of bond are examined in naming a mode's motion, so it may also stretch others.", "The lines are at their harmonic, transverse frequencies. Stability away from Γ wasn't calculated. Intensities are areas, averaged over directions and for a mole of the formula as it's written. A relative one has the largest as 100, and is null where symmetry forbids the line. Brackets give the direction of the field that is absorbed. Only the main shares of the kinetic energy are given.", "The values leave out spin–orbit coupling.", "The remaining notes are on the crystal's structure and ground state.", "r²SCAN puts Cu's and Ag's filled d levels too high, so such a compound's gap is typically 0.6 to 1.1 eV too narrow, and can close."], "caution": "Some of these results are doubtful; see the notes after them.", "values": {"infrared_active_lines": 22, "strongest_line_cm-1": 201, "its_intensity_km_per_mol": 1324, "total_intensity_km_per_mol": 5142, "highest_polar_longitudinal_frequency_cm-1": 400, "lines": [{"frequency_cm-1": 33, "symmetry": "A (∥ c)", "relative_intensity": 0, "raman_active": true, "kinetic_energy": "Ag 82%"}, {"frequency_cm-1": 51, "symmetry": "A (∥ c)", "relative_intensity": 0, "raman_active": true, "kinetic_energy": "La 82%"}, {"frequency_cm-1": 70, "symmetry": "E2", "relative_intensity": null, "raman_active": true, "kinetic_energy": "Sn 45%, La 24%, S 19%"}, {"frequency_cm-1": 71, "symmetry": "E1 (⊥ c)", "relative_intensity": 0, "raman_active": true, "kinetic_energy": "La 57%, Sn 22%"}, {"frequency_cm-1": 78, "symmetry": "E2", "relative_intensity": null, "raman_active": true, "kinetic_energy": "La 53%, Ag 24%"}, {"frequency_cm-1": 80, "symmetry": "B", "relative_intensity": null, "raman_active": false, "kinetic_energy": "La 51%, Sn 34%"}, {"frequency_cm-1": 83, "symmetry": "E1 (⊥ c)", "relative_intensity": 0, "raman_active": true, "kinetic_energy": "La 45%, Ag 27%"}, {"frequency_cm-1": 85, "symmetry": "B", "relative_intensity": null, "raman_active": false, "kinetic_energy": "La 84%"}, {"frequency_cm-1": 89, "symmetry": "E2", "relative_intensity": null, "raman_active": true, "kinetic_energy": "La 50%, Ag 33%"}, {"frequency_cm-1": 90, "symmetry": "B", "relative_intensity": null, "raman_active": false, "kinetic_energy": "Ag 89%"}, {"frequency_cm-1": 93, "symmetry": "E1 (⊥ c)", "relative_intensity": 5, "raman_active": true, "kinetic_energy": "La 51%, Sn 22%"}, {"frequency_cm-1": 94, "symmetry": "E2", "relative_intensity": null, "raman_active": true, "kinetic_energy": "La 79%"}, {"frequency_cm-1": 110, "symmetry": "A (∥ c)", "relative_intensity": 2, "raman_active": true, "kinetic_energy": "Sn 45%, S 31%, La 24%"}, {"frequency_cm-1": 113, "symmetry": "E2", "relative_intensity": null, "raman_active": true, "kinetic_energy": "La 71%"}, {"frequency_cm-1": 118, "symmetry": "E1 (⊥ c)", "relative_intensity": 7, "raman_active": true, "kinetic_energy": "La 62%, Ag 19%, S 17%"}, {"frequency_cm-1": 129, "symmetry": "B", "relative_intensity": null, "raman_active": false, "kinetic_energy": "La 83%"}, {"frequency_cm-1": 134, "symmetry": "B", "relative_intensity": null, "raman_active": false, "kinetic_energy": "La 62%, Sn 28%"}, {"frequency_cm-1": 141, "symmetry": "A (∥ c)", "relative_intensity": 42, "raman_active": true, "kinetic_energy": "S 51%, La 47%"}, {"frequency_cm-1": 153, "symmetry": "E1 (⊥ c)", "relative_intensity": 5, "raman_active": true, "kinetic_energy": "S 86%"}, {"frequency_cm-1": 159, "symmetry": "A (∥ c)", "relative_intensity": 20, "raman_active": true, "kinetic_energy": "La 68%, S 30%"}, {"frequency_cm-1": 170, "symmetry": "E2", "relative_intensity": null, "raman_active": true, "kinetic_energy": "S 93%"}, {"frequency_cm-1": 173, "symmetry": "B", "relative_intensity": null, "raman_active": false, "kinetic_energy": "S 95%"}, {"frequency_cm-1": 179, "symmetry": "E1 (⊥ c)", "relative_intensity": 12, "raman_active": true, "kinetic_energy": "S 93%"}, {"frequency_cm-1": 180, "symmetry": "A (∥ c)", "relative_intensity": 5, "raman_active": true, "kinetic_energy": "S 84%"}, {"frequency_cm-1": 183, "symmetry": "E2", "relative_intensity": null, "raman_active": true, "kinetic_energy": "S 93%"}, {"frequency_cm-1": 184, "symmetry": "E1 (⊥ c)", "relative_intensity": 100, "raman_active": true, "kinetic_energy": "S 87%"}, {"frequency_cm-1": 190, "symmetry": "E2", "relative_intensity": null, "raman_active": true, "kinetic_energy": "S 95%"}, {"frequency_cm-1": 193, "symmetry": "A (∥ c)", "relative_intensity": 20, "raman_active": true, "kinetic_energy": "S 89%"}, {"frequency_cm-1": 201, "symmetry": "E1 (⊥ c)", "relative_intensity": 100, "raman_active": true, "kinetic_energy": "S 91%"}, {"frequency_cm-1": 203, "symmetry": "B", "relative_intensity": null, "raman_active": false, "kinetic_energy": "S 98%"}, {"frequency_cm-1": 212, "symmetry": "B", "relative_intensity": null, "raman_active": false, "kinetic_energy": "S 96%"}, {"frequency_cm-1": 216, "symmetry": "E2", "relative_intensity": null, "raman_active": true, "kinetic_energy": "S 95%"}, {"frequency_cm-1": 222, "symmetry": "A (∥ c)", "relative_intensity": 15, "raman_active": true, "kinetic_energy": "S 93%"}, {"frequency_cm-1": 238, "symmetry": "E2", "relative_intensity": null, "raman_active": true, "kinetic_energy": "S 92%"}, {"frequency_cm-1": 242, "symmetry": "B", "relative_intensity": null, "raman_active": false, "kinetic_energy": "S 92%"}, {"frequency_cm-1": 264, "symmetry": "E1 (⊥ c)", "relative_intensity": 4, "raman_active": true, "kinetic_energy": "S 94%"}, {"frequency_cm-1": 266, "symmetry": "B", "relative_intensity": null, "raman_active": false, "kinetic_energy": "S 99%", "motion": "stretches Ag–S"}, {"frequency_cm-1": 278, "symmetry": "A (∥ c)", "relative_intensity": 2, "raman_active": true, "kinetic_energy": "S 98%", "motion": "stretches Ag–S"}, {"frequency_cm-1": 283, "symmetry": "E1 (⊥ c)", "relative_intensity": 2, "raman_active": true, "kinetic_energy": "S 86%", "motion": "stretches Ag–S"}, {"frequency_cm-1": 284, "symmetry": "E2", "relative_intensity": null, "raman_active": true, "kinetic_energy": "S 87%", "motion": "stretches Ag–S"}, {"frequency_cm-1": 339, "symmetry": "E1 (⊥ c)", "relative_intensity": 30, "raman_active": true, "kinetic_energy": "S 82%, Sn 18%", "motion": "stretches Sn–S"}, {"frequency_cm-1": 340, "symmetry": "A (∥ c)", "relative_intensity": 0, "raman_active": true, "kinetic_energy": "S 99%", "motion": "stretches Sn–S"}, {"frequency_cm-1": 341, "symmetry": "B", "relative_intensity": null, "raman_active": false, "kinetic_energy": "S 98%", "motion": "stretches Sn–S"}, {"frequency_cm-1": 350, "symmetry": "E2", "relative_intensity": null, "raman_active": true, "kinetic_energy": "S 80%, Sn 19%", "motion": "stretches Sn–S"}, {"frequency_cm-1": 390, "symmetry": "A (∥ c)", "relative_intensity": 16, "raman_active": true, "kinetic_energy": "S 82%, Sn 18%", "motion": "stretches Sn–S"}, {"frequency_cm-1": 390, "symmetry": "B", "relative_intensity": null, "raman_active": false, "kinetic_energy": "S 82%, Sn 18%", "motion": "stretches Sn–S"}]}, "structure": {"cell": {"a": 10.486, "c": 6.049}, "sites": [["Ag", "2a", 0, 0, 0], ["La", "6c", 0.1311, 0.359, 0.0654], ["Sn", "2b", "1/3", "2/3", 0.6435], ["S", "2b", "1/3", "2/3", 0.2541], ["S", "6c", 0.0953, 0.5788, 0.8108], ["S", "6c", 0.1003, 0.2664, 0.5392]], "relaxed_in": "r²SCAN", "starting_structure": "a calculated one from the Materials Project"}, "ground_state": {"method": "r²SCAN", "program": "dft", "energy_above_hull_meV_per_atom": 0, "magnetic_order": "none"}, "notes_on_the_results": {"notes": ["The second strongest line, at 184 cm⁻¹, is 100% as strong as the strongest, so a small error could make them change places.", "The Born charges, as means over directions and each element's atoms, are 0.53 for Ag, 4.23 for La, 3.29 for Sn and −2.36 for S. A line's dipole needn't follow from the mean Born charges, since their principal values run from 3.50 to 5.04 for La and from −2.98 to −1.73 for S."]}, "run_times": {"this_property": ["r²SCAN DFPT Γ-point phonons, permittivity and Born charges with their ground state (24 atoms, 45 k-points, further k-points of its own for the field's response): 3.5 min on 16 vCPUs (AMD EPYC)."]}}